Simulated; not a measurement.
{"formula": "GaAlP2", "space_group": "I-42d", "property": "phonon spectrum", "method": {"name": "harmonic phonons by finite displacements in r²SCAN", "program": "The DFT code for the forces and phonopy 4.13 for the interpolation, with our own scripts for the force constants and sums", "known_error": "In our tests of r²SCAN on insulators without moments, the highest optical frequency at Γ, without any longitudinal shift, was typically 1.3% from the measured one (91 crystals) and the entropy at 298 K 1.2% (62), with nine in ten within about 6 and 4%, but one soft polar mode was 30% too low."}, "notes": ["The force constants are from frozen waves at 4 distinct wavevectors, on a superlattice that is at least 10 Å across.", "The LO–TO splitting is from Born charges and ε∞ found by perturbation theory with r²SCAN.", "The optical frequencies at Γ are without the shift of the longitudinal modes.", "The sums over the modes are given whether or not the crystal survives to each temperature, and leave out anharmonicity and thermal expansion.", "An instability between the calculated wavevectors could be missed, as could a weak one to a uniform strain.", "The Debye temperature is that of a Debye spectrum with the same mean frequency, and can lie far from the usual one, which rests on the sound waves.", "The dispersion's lines are in the reciprocal axes of the conventional cell, and run from Γ up to the wave that doubles the primitive cell. A point with * is interpolated, which is least sure for the lowest branches, and can make a real mode imaginary. At ζ = 0 the longitudinal modes have their shift for that direction.", "Wavevectors q are in the reciprocal axes of the conventional cell.", "The remaining notes are on the crystal's structure and ground state.", "The gap in r²SCAN is typically 20 to 30% too narrow, by our tests."], "values": {"has_imaginary_modes": false, "highest_frequency_cm-1": 476, "optical_frequencies_at_gamma_cm-1": [121, 121, 146, 156, 185, 185, 274, 274, 323, 328, 329, 351, 351, 365, 369, 408, 408, 434, 434, 435, 445], "highest_longitudinal_frequency_at_gamma_cm-1": 476, "frequencies_at_zone_boundary_cm-1": {"q = (1/2, 1/2, 0)": [90, 90, 94, 94, 116, 116, 164, 164, 234, 234, 292, 292, 345, 345, 358, 358, 369, 369, 421, 421, 423, 423, 444, 444], "q = (1/2, 0, 1/2)": [96, 110, 119, 122, 133, 146, 176, 177, 197, 226, 268, 274, 337, 338, 355, 358, 362, 364, 410, 425, 434, 435, 444, 450], "q = (0, 0, 1)": [96, 96, 105, 105, 122, 122, 145, 145, 204, 204, 305, 305, 349, 349, 361, 361, 366, 366, 422, 422, 424, 424, 455, 455]}, "dispersion_cm-1": {"(ζ, 0, 0)": {"ζ = 0": [0, 0, 0, 121, 121, 146, 156, 185, 185, 274, 276, 323, 328, 329, 351, 356, 365, 369, 408, 412, 434, 435, 445, 472], "ζ = 1/4*": [59, 69, 91, 123, 135, 138, 149, 181, 186, 266, 267, 307, 334, 338, 339, 357, 359, 370, 414, 419, 431, 432, 445, 466], "ζ = 1/2*": [97, 106, 114, 119, 146, 149, 167, 173, 197, 242, 249, 286, 329, 343, 356, 358, 361, 366, 412, 423, 435, 435, 442, 452], "ζ = 3/4*": [101, 107, 108, 121, 124, 142, 151, 156, 211, 211, 274, 298, 337, 349, 359, 361, 367, 367, 418, 427, 431, 434, 443, 445], "ζ = 1": [96, 96, 105, 105, 122, 122, 145, 145, 204, 204, 305, 305, 349, 349, 361, 361, 366, 366, 422, 422, 424, 424, 455, 455]}, "(ζ, ζ, 0)": {"ζ = 0": [0, 0, 0, 121, 121, 146, 156, 185, 185, 274, 276, 323, 328, 329, 351, 356, 365, 369, 408, 412, 434, 435, 445, 472], "ζ = 1/8*": [37, 47, 72, 121, 131, 139, 151, 182, 186, 269, 273, 315, 332, 333, 344, 353, 364, 372, 412, 416, 432, 434, 442, 469], "ζ = 1/4*": [68, 88, 119, 123, 125, 136, 143, 174, 185, 264, 275, 300, 333, 341, 344, 352, 365, 372, 414, 423, 428, 435, 438, 460], "ζ = 3/8*": [87, 96, 110, 112, 113, 124, 147, 177, 199, 258, 285, 292, 334, 347, 358, 360, 363, 365, 417, 419, 426, 436, 440, 446], "ζ = 1/2": [90, 90, 94, 94, 116, 116, 164, 164, 234, 234, 292, 292, 345, 345, 358, 358, 369, 369, 421, 421, 423, 423, 444, 444]}, "(0, 0, ζ)": {"ζ = 0": [0, 0, 0, 121, 121, 146, 157, 185, 185, 274, 274, 323, 328, 329, 351, 351, 365, 384, 408, 408, 434, 434, 435, 476], "ζ = 1/4*": [30, 30, 50, 120, 120, 143, 155, 178, 178, 280, 280, 307, 332, 332, 351, 351, 371, 383, 409, 409, 434, 434, 436, 475], "ζ = 1/2*": [59, 59, 95, 116, 116, 134, 153, 164, 164, 278, 292, 292, 340, 340, 350, 350, 378, 378, 412, 412, 432, 432, 439, 470], "ζ = 3/4*": [83, 83, 110, 110, 120, 126, 151, 151, 168, 243, 302, 302, 349, 349, 350, 353, 370, 376, 417, 417, 428, 428, 446, 463], "ζ = 1": [96, 96, 105, 105, 122, 122, 145, 145, 204, 204, 305, 305, 349, 349, 361, 361, 366, 366, 422, 422, 424, 424, 455, 455]}}, "density_of_states": {"bin_width_cm-1": 25, "percent_of_modes": [0, 0, 1, 6, 10, 8, 6, 3, 1, 2, 5, 5, 0, 10, 15, 0, 7, 16, 2]}, "mean_frequency_cm-1": 280, "mean_frequency_by_element_cm-1": {"Ga": 178, "Al": 315, "P": 313}, "debye_temperature_of_the_mean_frequency_K": 537, "widest_gap_cm-1": 24, "branch_groups": [{"branches": 18, "range_cm-1": [0, 384], "kinetic_energy_percent": {"P": 50, "Ga": 33, "Al": 17}}, {"branches": 6, "range_cm-1": [408, 476], "kinetic_energy_percent": {"Al": 50, "P": 50}}], "zero_point_energy_meV_per_atom": 52.1, "vibrational_free_energy_meV_per_atom": {"50 K": 52, "100 K": 50, "200 K": 39, "298 K": 20, "600 K": -79, "1000 K": -268}, "vibrational_entropy_J_per_K_mol_atoms": {"50 K": 1.5, "100 K": 5.8, "200 K": 15.2, "298 K": 22.9, "600 K": 38.8, "1000 K": 51.2}, "isochoric_heat_capacity_J_per_K_mol_atoms": {"50 K": 3.6, "100 K": 9.4, "200 K": 17.6, "298 K": 21.0, "600 K": 23.9, "1000 K": 24.5}, "isochoric_specific_heat_at_298_K_J_per_g_K": 0.53, "mean_on_site_force_constant_N_per_m": {"Ga": 168, "Al": 184, "P": 202}, "rms_displacement_along_one_axis_at_298_K_Å": {"Ga": 0.084, "Al": 0.083, "P": 0.079}, "rms_displacement_along_one_axis_at_0_K_Å": {"Ga": 0.042, "Al": 0.051, "P": 0.047}, "rms_displacement_by_axis_at_298_K_Å": {"Ga": {"c": 0.083, "perpendicular to c": 0.084}, "Al": {"c": 0.083, "perpendicular to c": 0.083}, "P": {"c": 0.078, "perpendicular to c": 0.079}}}, "structure": {"cell": {"a": 5.465, "c": 10.935}, "sites": [["Ga", "4a", 0, 0, 0], ["Al", "4b", 0, 0, 0.5], ["P", "8d", 0.2496, 0.25, 0.125]], "relaxed_in": "r²SCAN", "starting_structure": "a calculated one from the Alexandria database"}, "ground_state": {"method": "r²SCAN", "program": "dft", "energy_above_hull_meV_per_atom": 4, "magnetic_order": "none"}, "notes_on_the_results": {"notes": ["The zone's boundary is listed only where a wave doubles the cell. The softest mode there has 65% of its kinetic energy on Ga and 29% on P. Ga moves furthest."]}, "run_times": {"this_property": ["r²SCAN single point, 9 runs (8 atoms, 128 k-points): 11 to 19 s each on 4 vCPUs (AMD EPYC), summing to 2.3 min.", "r²SCAN single point, 23 runs (16 atoms, 64 k-points): 6 to 11 s each on 16 vCPUs (AMD EPYC), summing to 3.2 min.", "r²SCAN DFPT permittivity and Born charges with their ground state (8 atoms, 5×5×5 k-mesh, 5×5×5 k-mesh for the density and further k-points of its own for the field's response): 15 s on 16 vCPUs (AMD EPYC).", "phonopy, phonon spectrum and thermal properties from given force constants (8 atoms): 3 s on 4 vCPUs (Intel Xeon).", "phonopy, phonon density of states from given force constants (8 atoms): 2 s on 4 vCPUs (Intel Xeon).", "phonopy, phonon dispersion from given force constants (8 atoms): 2 s on 4 vCPUs (Intel Xeon).", "Together these used 66 vCPU-minutes."]}}